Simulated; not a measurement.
{"formula": "Y", "space_group": "P6_3/mmc", "property": "magnetic moments under pressure", "method": {"name": "r²SCAN, from cells of slightly less and more volume with the shape and atoms relaxed, at 0 K", "program": "dft", "known_error": "In our tests of r²SCAN on three strongly magnetic metals, the net moment's fall with pressure was within 12% of the measured one in two of them, but three times too small in YFe₂, and in 29 crystals whose d ln m/d ln V was 1 or more, another meta-GGA found no magnetic order in half, and typically differed by a factor of two in the rest."}, "notes": ["The remaining notes are on the crystal's structure and ground state.", "A crystal with this formula and space group has been made, but this one began from another, predicted structure, and needn't have the same arrangement of atoms.", "r²SCAN can give a metal moments that are too large, or that the real one lacks, and can choose the wrong order."], "values": {"log_moment_slope_with_log_volume": 0.75, "hydrostatic_bulk_modulus_GPa": 39.0}, "measured": ["Measured on Y (hcp, P63/mmc): bulk modulus 40 GPa (equation of state fit).", "Measured on Y (hcp, P63/mmc): bulk modulus 41 GPa."], "structure": {"cell": {"a": 3.63, "c": 11.789}, "sites": [["Y", "2a", 0, 0, 0], ["Y", "2c", "1/3", "2/3", 0.25]], "relaxed_in": "r²SCAN", "starting_structure": "a calculated one from the Alexandria database"}, "ground_state": {"method": "r²SCAN", "program": "dft", "energy_above_hull_meV_per_atom": 31, "magnetic_order": "antiferromagnetic"}, "notes_on_the_results": {"notes": ["With 2% less and more volume (steps of 0.02 in ln V), and the shape and atoms relaxed, in the same magnetic order, the pressure changes by +0.80 and −0.76 GPa, which is a bulk modulus of 39.0 GPa. Each 1% of volume changes a by 0.32% and c by 0.35%.", "The integral of the spin density's size, which is 0.62 μB per atom, changes by −1.67% when squeezed and by +1.35% when stretched, so d ln m/d ln V is 0.75.", "The remaining notes are on the crystal's structure and ground state.", "Another structure of this formula, a measured one (COD 9010984) in space group P6_3/mmc too but with its atoms arranged differently, lies 31 meV per atom below the crystal."]}, "run_times": {"this_property": ["r²SCAN relaxation in a fixed cell, 5 runs (4 atoms, 1,944 k-points, spin-polarised, 1 step): 19 to 56 s each on 16 vCPUs, summing to 2.9 min."]}}